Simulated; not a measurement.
{"formula": "Cs2PtF6", "space_group": "Fm-3m", "property": "band gap", "method": {"name": "HSE06, without phonons or spin–orbit coupling, but for the values that name the coupling", "program": "dft", "known_error": "We have no test on such crystals, and in our tests on nine compounds of Pd, Pt or Ir without moments, none an oxide, fluoride or chloride, HSE06 missed the measured gap by 0.3 eV on average, either way."}, "notes": ["If this gap lies between the filled and the empty d levels of Pt, excitations within that shell can absorb light far below it.", "The change that spin–orbit coupling makes to the gap is from HSE06 made self-consistent with it."], "structure": {"cell": {"a": 9.033}, "sites": [["Cs", "8c", 0.25, 0.25, 0.25], ["Pt", "4a", 0, 0, 0], ["F", "24e", 0.2157, 0, 0]], "relaxed_in": "r²SCAN", "starting_structure": "a calculated one from the Materials Project"}, "values": {"band_gap_eV": 5.01, "gap_type": "indirect", "valence_top_at": "Γ", "conduction_bottom_at": "X", "least_direct_gap_eV": 5.04, "least_direct_gap_at": "X", "band_gap_with_spin_orbit_eV": 4.73, "gap_type_with_spin_orbit": "indirect, but nearly direct", "least_direct_gap_with_spin_orbit_eV": 4.75}, "ground_state": {"method": "r²SCAN", "program": "dft", "energy_above_hull_meV_per_atom": 0, "band_gap_eV": 3.35, "band_gap_with_spin_orbit_eV": 3.06, "magnetic_order": "none"}, "run_times": {"this_property": ["HSE06 single point with band energies, 2 runs (9 atoms, 3×3×3 k-mesh): 9 s (bands at 1 k-point) and 12 s (bands at 3 k-points) on 16 vCPUs (AMD EPYC).", "HSE06+SOC single point with band energies (9 atoms, 3×3×3 k-mesh, bands at 1 k-point): 63 s on 16 vCPUs (AMD EPYC).", "Together these used 22 vCPU-minutes."]}}